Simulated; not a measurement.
{"material": "amorphous SiO₂/largely crystalline HfO₂ with an oxide layer of 75% Li and 25% Dy", "family": "dipole layers between amorphous silica and largely crystalline hafnia", "design": {"dopant": "Li", "codopant": "Dy", "share": 25}, "added_cations_1e14_per_cm2": {"Dy": 1.81, "Li": 5.44}, "method": "Learned potentials made this structure. NEP89 quenched the two films, and PET-MAD relaxed them, and then, with every mass set to 25 u, melted the middle of the stack at 5000 K, held it at 3200 K for 4.5 ps, cooled it to 1400 K in 9 ps and then to 100 K, and relaxed it. r²SCAN in our DFT code at 500 eV (PAW, Γ point, dipole correction) then relaxed it for up to 12 steps, towards 0.12 eV/Å. Atoms tagged 0 stayed where the potentials put them, and those tagged 2 moved as one body. The undoped stacks' and crystalline oxides' values were calculated beforehand in our DFT code, with the same PAW files. A threshold shift is the vacuum step of a blank, which is the same stack with a layer of HfO₂, less this stack's. The learned potential is poor for open 4f shells, so it melted Y in place of Dy, and only the DFT relaxation tells the two apart. There Dy is trivalent, with its 4f electrons held in the core, so their levels are left out of the gap.", "check_against_measurements": "This method missed its check: for six elements, differences between mean shifts were 0.32 V off, where 0.25 was allowed and predicting no change gives 0.44. That supports a large change's direction, and not its size. The other quantities are unchecked. Measured with Dy alone, in other stacks: about −0.25 V from a 1 nm cap, of which an unknown share reached the interface (Van Elshocht et al., Journal of Vacuum Science and Technology B 27, 209, 2009). No measured shift was compared for Li.", "limits": "There is no silicon channel, gate metal or fixed charge, and the layer was put at the interface by hand. The potentials have no explicit long-range electrostatics. PET-MAD's energies favour large dipoles more than r²SCAN's do, so it probably exaggerates differences between layers. The slab's free faces can set its gap. The melt's height is fixed by an assumed volume for each oxide, which the added thickness mostly repeats.", "note": "This is one small glass. Its step scatters from glass to glass by 0.6 to 1.2 V, depending on the layer, so only the mean of many is a prediction. A state's shares are as our DFT code divides it among the atoms, and another division would give other shares.", "caution": "Some of these results are doubtful; see the notes after them.", "zero_of_the_shifts": "The blank only adds HfO₂ to HfO₂, which should shift nothing, yet its vacuum step lies 0.26 ± 0.05 V from that of the stack with no layer, for an unknown cause. So the zero of these shifts is unsure by about that much, and those from the blank were mostly more negative than the measured ones.", "threshold_shift_of_all_cells_V": {"mean": -0.707, "standard_error": 0.075, "cells": 128, "mean_from_the_stack_with_no_layer": -0.443}, "r2SCAN": {"vacuum_step_hafnia_less_silica_eV": 0.143, "slab_gap_eV": 3.844, "highest_filled_state_shares": {"O": 0.94, "Si": 0.0, "Hf": 0.04, "Li": 0.01, "Dy": 0.0}, "lowest_empty_state_shares": {"O": 0.7, "Si": 0.18, "Hf": 0.02, "Li": 0.07, "Dy": 0.03}, "threshold_shift_V": -2.142, "largest_force_left_eV_per_angstrom": 0.117, "dopants": {"Dy": {"effective_coordination_number": 5.05, "oxygen_bond_angstrom": 2.255, "share_of_its_oxygens_on_Si": 0.27, "share_of_its_oxygens_on_Hf": 0.82}, "Li": {"effective_coordination_number": 3.07, "oxygen_bond_angstrom": 1.969, "share_of_its_oxygens_on_Si": 0.43, "share_of_its_oxygens_on_Hf": 0.71}}, "Si_O_Si_bridges": 43, "oxygens_on_one_Si": 10, "O_O_bonds": 0}, "HSE06_on_that_structure": {"vacuum_step_hafnia_less_silica_eV": 0.058, "slab_gap_eV": 4.828}, "structure_from_the_learned_potentials": {"cell_angstrom": [10.5, 10.5, 28.0], "elements": "O O O O Si O O Si O O O Si O O Si O O Si O O O O O O O O O O Si O Si O Si O O Si O Si O O O O Si O Si O O Si O O Si Si Si O O Si O O O O O Si Si O Si Si O Si Si Si O O O O O O O O O O O Hf Hf O Hf Hf O O O O O O O O O O O O O Hf O Hf O Hf O O O Hf O O O O Hf O O O O O Hf O Hf O Hf Hf Hf Hf Hf Hf Hf Hf O O O Hf Hf O O Hf O O O Hf O Hf Li O Dy Li Li Li O Li O O O Dy Li O", "tags": "10111101010011110011001101001001100010001001010101010111000000010100100111211111222121211122212122222212121112221111221211211111212212222222111211111111111111", "positions_angstrom": [[1.516, 2.016, 9.954], [8.316, 8.392, 5.529], [6.873, 8.918, 14.246], [2.182, 0.525, 11.986], [2.71, 1.739, 11.052], [8.645, 4.8, 12.329], [6.318, 6.711, 5.351], [4.632, 3.226, 12.867], [1.421, 1.264, 5.605], [6.441, 0.666, 10.362], [6.534, 1.057, 6.03], [5.37, 5.598, 6.042], [4.533, 9.316, 10.394], [4.436, 5.162, 9.687], [3.57, 6.532, 17.462], [10.354, 2.798, 12.485], [9.181, 1.003, 5.671], [1.27, 0.757, 8.902], [8.335, 7.491, 12.347], [7.874, 2.475, 11.312], [0.269, 9.429, 5.805], [5.67, 9.144, 5.837], [9.544, 5.33, 17.104], [3.23, 7.423, 9.195], [2.613, 5.385, 7.646], [6.644, 6.352, 10.637], [7.86, 4.992, 8.207], [8.038, 2.604, 7.387], [5.215, 5.718, 11.022], [3.978, 0.631, 5.806], [2.709, 4.539, 6.261], [9.18, 6.277, 10.019], [3.554, 8.054, 10.672], [3.137, 3.019, 6.559], [5.168, 0.045, 8.103], [8.206, 8.943, 8.43], [0.983, 10.001, 9.869], [0.126, 0.5, 6.188], [1.202, 4.577, 5.669], [2.591, 0.856, 7.975], [3.162, 2.954, 12.062], [9.595, 8.329, 7.851], [6.825, 8.054, 6.112], [4.29, 6.935, 11.585], [2.78, 1.459, 6.474], [4.011, 1.364, 10.176], [8.992, 4.563, 5.867], [8.056, 7.164, 10.807], [10.44, 6.802, 5.877], [5.287, 4.543, 12.141], [10.389, 5.257, 6.35], [1.246, 9.751, 11.499], [3.793, 6.082, 8.486], [10.485, 9.59, 12.434], [9.489, 3.661, 9.997], [6.91, 1.27, 11.838], [3.939, 5.173, 5.374], [8.042, 10.459, 7.864], [7.034, 8.044, 7.741], [0.086, 0.824, 7.8], [4.993, 6.322, 7.443], [9.786, 8.22, 6.236], [7.77, 4.099, 6.857], [8.059, 8.636, 10.003], [9.235, 4.966, 9.076], [5.023, 0.194, 9.719], [6.305, 4.276, 6.199], [5.329, 0.082, 6.48], [9.15, 3.469, 11.658], [7.97, 1.132, 6.752], [10.423, 5.112, 7.984], [2.225, 8.45, 11.481], [7.797, 0.279, 12.662], [9.926, 3.509, 18.988], [5.781, 7.038, 22.595], [10.069, 7.086, 18.986], [4.818, 10.105, 15.965], [9.316, 0.067, 15.094], [7.334, 9.043, 17.277], [3.858, 5.027, 16.849], [8.544, 1.787, 20.833], [1.824, 8.784, 22.221], [4.41, 0.035, 21.122], [4.492, 6.692, 18.826], [9.658, 3.537, 21.122], [5.973, 5.099, 18.526], [5.822, 5.281, 20.639], [7.234, 3.484, 18.963], [1.919, 0.137, 18.908], [9.929, 8.777, 17.094], [8.223, 7.033, 22.648], [2.971, 0.034, 22.646], [3.295, 5.285, 20.834], [1.733, 3.686, 17.915], [0.53, 7.036, 22.593], [4.444, 2.012, 16.903], [5.781, 3.534, 22.597], [0.573, 8.783, 20.636], [2.972, 3.534, 22.649], [1.823, 5.284, 22.221], [8.222, 0.034, 22.646], [7.076, 8.783, 22.223], [4.273, 7.424, 16.312], [1.824, 1.782, 22.222], [1.991, 6.669, 17.945], [0.572, 5.285, 20.635], [8.771, 3.656, 15.153], [8.591, 7.176, 17.234], [7.293, 6.659, 18.61], [3.294, 1.786, 20.833], [8.546, 8.784, 20.832], [8.543, 5.286, 20.831], [8.755, 9.174, 13.552], [4.384, 3.463, 14.434], [4.7, 0.222, 18.905], [1.967, 1.458, 16.702], [8.222, 3.536, 22.649], [5.822, 1.776, 20.64], [3.379, 0.097, 17.298], [0.571, 1.776, 20.637], [0.878, 8.877, 18.489], [1.544, 3.391, 14.815], [7.074, 1.783, 22.224], [5.955, 8.476, 15.851], [2.93, 3.27, 16.222], [0.53, 5.248, 18.525], [0.787, 1.825, 18.45], [8.395, 3.474, 17.213], [4.409, 3.536, 21.126], [5.751, 1.982, 18.52], [2.972, 7.034, 22.647], [5.822, 8.782, 20.639], [7.279, 1.478, 17.18], [9.66, 0.035, 21.12], [7.074, 5.284, 22.224], [3.294, 8.784, 20.832], [0.531, 3.536, 22.591], [4.41, 7.036, 21.123], [5.782, 0.036, 22.595], [0.53, 0.035, 22.593], [6.587, 4.312, 16.761], [8.78, 0.058, 17.029], [7.228, 6.711, 15.786], [9.66, 7.035, 21.12], [5.337, 4.865, 15.529], [2.079, 9.092, 16.893], [8.58, 5.831, 14.204], [6.631, 8.41, 19.046], [1.559, 3.61, 12.984], [5.611, 1.289, 15.54], [4.625, 3.569, 19.063], [0.612, 8.559, 15.582], [9.852, 1.904, 16.962], [9.626, 7.643, 14.728], [5.619, 1.935, 12.622], [10.229, 2.172, 14.667], [8.234, 2.158, 9.46], [9.859, 0.084, 18.862]]}, "structure_after_r2SCAN": {"cell_angstrom": [10.5, 10.5, 28.0], "elements": "O O O O Si O O Si O O O Si O O Si O O Si O O O O O O O O O O Si O Si O Si O O Si O Si O O O O Si O Si O O Si O O Si Si Si O O Si O O O O O Si Si O Si Si O Si Si Si O O O O O O O O O O O Hf Hf O Hf Hf O O O O O O O O O O O O O Hf O Hf O Hf O O O Hf O O O O Hf O O O O O Hf O Hf O Hf Hf Hf Hf Hf Hf Hf Hf O O O Hf Hf O O Hf O O O Hf O Hf Li O Dy Li Li Li O Li O O O Dy Li O", "tags": "10111101010011110011001101001001100010001001010101010111000000010100100111211111222121211122212122222212121112221111221211211111212212222222111211111111111111", "positions_angstrom": [[1.489, 2.028, 9.927], [8.316, 8.392, 5.529], [6.672, 9.061, 13.832], [2.107, 0.546, 12.004], [2.654, 1.73, 11.043], [8.866, 4.872, 12.221], [6.318, 6.711, 5.351], [4.589, 3.258, 12.776], [1.421, 1.264, 5.605], [6.43, 0.824, 10.285], [6.534, 1.057, 6.03], [5.37, 5.598, 6.042], [4.659, 9.299, 10.394], [4.423, 5.136, 9.66], [3.387, 6.675, 17.135], [10.358, 2.687, 12.322], [9.181, 1.003, 5.671], [1.27, 0.757, 8.902], [8.288, 7.44, 12.289], [7.742, 2.671, 11.33], [0.269, 9.429, 5.805], [5.67, 9.144, 5.837], [9.32, 5.401, 16.645], [3.28, 7.436, 9.201], [2.613, 5.385, 7.646], [6.673, 6.298, 10.523], [7.86, 4.992, 8.207], [8.038, 2.604, 7.387], [5.248, 5.7, 10.959], [3.978, 0.631, 5.806], [2.709, 4.539, 6.261], [9.214, 6.309, 9.96], [3.639, 8.071, 10.671], [3.137, 3.019, 6.559], [5.168, 0.045, 8.103], [8.206, 8.943, 8.43], [1.025, 9.985, 9.854], [0.126, 0.5, 6.188], [1.202, 4.577, 5.669], [2.591, 0.856, 7.975], [3.134, 2.991, 11.967], [9.595, 8.329, 7.851], [6.825, 8.054, 6.112], [4.367, 6.929, 11.561], [2.78, 1.459, 6.474], [3.943, 1.292, 10.18], [8.992, 4.563, 5.867], [8.059, 7.142, 10.752], [10.44, 6.802, 5.877], [5.343, 4.512, 12.045], [10.389, 5.257, 6.35], [1.255, 9.721, 11.486], [3.793, 6.082, 8.486], [10.476, 9.452, 12.364], [9.456, 3.623, 9.928], [6.885, 1.373, 11.798], [3.939, 5.173, 5.374], [8.042, 10.459, 7.864], [7.034, 8.044, 7.741], [0.086, 0.824, 7.8], [4.993, 6.322, 7.443], [9.786, 8.22, 6.236], [7.77, 4.099, 6.857], [8.045, 8.639, 9.996], [9.235, 4.966, 9.076], [5.035, 0.208, 9.713], [6.305, 4.276, 6.199], [5.329, 0.082, 6.48], [9.169, 3.466, 11.594], [7.97, 1.132, 6.752], [10.423, 5.112, 7.984], [2.322, 8.488, 11.482], [7.887, 0.385, 12.468], [9.701, 3.606, 18.597], [5.57, 7.1, 22.214], [9.836, 7.123, 18.593], [4.597, 10.178, 15.55], [9.268, 0.049, 14.863], [7.098, 9.09, 16.847], [3.793, 5.153, 16.634], [8.332, 1.849, 20.451], [1.612, 8.846, 21.84], [4.198, 0.097, 20.74], [4.327, 6.904, 18.472], [9.446, 3.599, 20.74], [5.745, 5.143, 18.12], [5.61, 5.343, 20.258], [6.998, 3.542, 18.592], [1.728, 0.229, 18.518], [9.72, 8.873, 16.847], [8.011, 7.095, 22.266], [2.76, 0.096, 22.264], [3.083, 5.347, 20.452], [1.557, 3.76, 17.627], [0.319, 7.098, 22.212], [4.243, 2.052, 16.556], [5.57, 3.596, 22.215], [0.362, 8.845, 20.255], [2.76, 3.596, 22.268], [1.611, 5.346, 21.84], [8.011, 0.096, 22.264], [6.864, 8.845, 21.841], [4.022, 7.525, 15.925], [1.612, 1.844, 21.84], [1.802, 6.739, 17.604], [0.36, 5.347, 20.254], [8.682, 3.534, 14.841], [8.382, 7.285, 16.848], [7.048, 6.687, 18.177], [3.083, 1.848, 20.451], [8.334, 8.846, 20.451], [8.331, 5.348, 20.45], [8.615, 9.18, 13.388], [4.281, 3.608, 14.29], [4.485, 0.248, 18.503], [1.737, 1.569, 16.259], [8.011, 3.598, 22.267], [5.61, 1.838, 20.258], [3.165, 0.176, 16.883], [0.36, 1.838, 20.256], [0.699, 8.947, 18.152], [1.442, 3.636, 14.58], [6.863, 1.845, 21.842], [5.735, 8.541, 15.411], [2.809, 3.409, 15.974], [0.297, 5.329, 18.136], [0.605, 1.904, 18.119], [8.197, 3.493, 16.883], [4.197, 3.598, 20.744], [5.539, 2.015, 18.172], [2.76, 7.096, 22.265], [5.611, 8.844, 20.257], [7.06, 1.519, 16.818], [9.448, 0.097, 20.739], [6.863, 5.346, 21.842], [3.083, 8.846, 20.45], [0.32, 3.598, 22.21], [4.198, 7.098, 20.741], [5.57, 0.098, 22.213], [0.319, 0.097, 22.212], [6.449, 4.369, 16.36], [8.576, 0.109, 16.749], [6.896, 6.751, 15.376], [9.448, 7.097, 20.738], [5.238, 5.168, 15.22], [1.854, 9.177, 16.519], [8.478, 5.718, 14.144], [6.082, 8.32, 18.543], [1.441, 3.794, 12.775], [5.482, 1.345, 15.265], [4.401, 3.598, 18.68], [0.378, 8.72, 15.298], [9.654, 1.923, 16.687], [9.321, 7.663, 14.713], [5.559, 1.93, 12.617], [10.301, 2.144, 14.522], [7.96, 2.255, 9.473], [9.659, 0.17, 18.547]]}, "notes_on_the_results": {"known_limit": "Where our DFT code holds a lanthanide's 4f shell in the core, it uses pslibrary's PAW files with an added f projector. That projector was set by agreement with VASP, so a repeat in VASP isn't wholly independent. "}, "run_times": ["melt and quench of 2 cells with the learned potential PET-MAD, 64 runs (158 atoms): 2,567 to 4,824 s each on 4 vCPUs (AMD EPYC, Intel Xeon).", "r²SCAN relaxation in our DFT code, 128 runs (158 atoms): 110 to 700 s each on 16 vCPUs (AMD EPYC, Intel Xeon).", "HSE06 single point in our DFT code, 4 runs (158 atoms): 462 to 659 s each on 16 vCPUs (AMD EPYC)."]}